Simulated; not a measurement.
{"formula": "Mo3N2", "space_group": "R-3m", "property": "surface energy and work function", "of": {"face": "(0 0 0 1)", "terminations": ["Mo, with N at 1.45 Å beneath it as cut", "N, with Mo at 1.36 Å beneath it as cut"]}, "method": {"name": "r²SCAN on a slab", "program": "dft", "known_error": "In our r²SCAN tests, work functions were 0.2 eV too low on average and up to 0.7 (37 faces of 16 crystals), and five elements' mean surface energies within 21% of measurement; compounds' are untested."}, "notes": ["The surface stress is rough: in our test on one face of a metal, it went from 0.8 to 1.9 N/m with the mesh and the thickness.", "The cut breaks 42.6 Mo–N (2.20 Å) and 14.2 Mo–Mo (2.81 Å) bonds per nm², for the two new faces together.", "The slab's two sides differ, so its energy and stress are their means, and any pair of numbers is in the order of the terminations.", "The slab is bare and stoichiometric. A learned potential (PET-OMat) chose its cut and starting positions, from which r²SCAN relaxed it, with its middle held. A reconstruction may have been missed, and no other thickness was tried."], "structure": {"cell": {"a": 2.851, "c": 23.88}, "sites": [["Mo", "3a", 0, 0, 0], ["Mo", "6c", 0, 0, 0.1178], ["N", "6c", 0, 0, 0.2724]], "relaxed_in": "r²SCAN", "starting_structure": "a calculated one from the Open Quantum Materials Database", "slab": {"atoms": 10, "thickness_A": 15.9, "surface_cell": {"a": 2.85, "b": 2.85, "gamma": 120.0}}}, "values": {"mean_surface_energy_J_per_m2": 3.23, "work_function_eV": [4.7, 6.12], "mean_tensile_surface_stress_averaged_over_directions_N_per_m": -4.4, "outer_atoms_move_out_from_slab_middle_A": [{"Mo": -0.07}, {"N": -0.32}]}, "ground_state": {"method": "r²SCAN", "program": "dft", "energy_above_hull_meV_per_atom": 15, "magnetic_order": "none"}, "notes_on_the_results": {"notes": ["Another cut of this face gives 2.72 J/m², as the mean of its two sides."]}, "run_times": {"this_property": ["The learned potential PET-OMat, first guess at the structure, which DFT may not use (5 atoms): 11 s on 4 vCPUs (AMD EPYC).", "The learned potential PET-OMat, screening and relaxations of candidate slabs, 3 runs (at most 112 atoms): from 34 s (1 face) to 2.4 min (12 faces) on 16 vCPUs, summing to 3.6 min.", "r²SCAN relaxation in a fixed cell, 4 runs (cell with vacuum): from 10 s (10 atoms, 169 k-points, 7 steps) to 53 s (30 atoms, 65 k-points, 8 steps) on 16 vCPUs (AMD EPYC), summing to 2.2 min.", "r²SCAN single point, 4 runs: from 27 s (10 atoms, 1,881 k-points) to 34 s (30 atoms, 133 k-points, cell with vacuum) on 16 vCPUs (AMD EPYC), summing to 2.0 min.", "r²SCAN single point, 4 runs: from 18 s (10 atoms, 361 k-points, cell with vacuum) to 60 s (5 atoms, 3,591 k-points) on 4 vCPUs (AMD EPYC), summing to 2.7 min.", "Together these used 2.3 vCPU-hours.", "These runs were for 4 cuts of its faces together."]}}